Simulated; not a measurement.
{"formula": "Sr3InGaSn2", "space_group": "Imm2", "property": "plasma frequency and Fermi velocity", "method": {"name": "r²SCAN", "program": "The DFT code and BoltzTraP2 26.3.1", "known_error": "In our tests on 28 metals, its plasma frequencies missed the measured ones by 13% in the median and were mostly too high, most of all in the magnets Fe and FeSn, at 1.7 and 2.6 times the measured."}, "notes": ["BoltzTraP2 interpolated the bands from 433 irreducible k-points. The sums over the Fermi surface are at 300 K, without spin–orbit coupling. The plasma frequency is Drude's, unscreened. All electrons are taken to have one mean free path λ, which isn't calculated. Correlations that make electrons heavier are left out."], "values": {"plasma_frequency_eV": 2.42, "rms_fermi_velocity_1e5_m_per_s": 5.17, "resistivity_times_mean_free_path_1e-16_ohm_m2": 45.1, "lowest_plasma_frequency_eV": 1.15, "highest_plasma_frequency_eV": 2.97, "resistivity_times_mean_free_path_along_best_axis_1e-16_ohm_m2": 27.8, "resistivity_times_mean_free_path_along_worst_axis_1e-16_ohm_m2": 223}, "structure": {"cell": {"a": 4.541, "b": 4.974, "c": 20.185}, "sites": [["Sr", "2a", 0, 0, 0], ["Sr", "2a", 0, 0, 0.3644], ["Sr", "2b", 0, 0.5, 0.6776], ["In", "2b", 0, 0.5, 0.2423], ["Ga", "2b", 0, 0.5, 0.114], ["Sn", "2a", 0, 0, 0.539], ["Sn", "2a", 0, 0, 0.8272]], "relaxed_in": "r²SCAN", "starting_structure": "a calculated one from the Open Quantum Materials Database"}, "ground_state": {"method": "r²SCAN", "program": "dft", "energy_above_hull_meV_per_atom": 21, "magnetic_order": "none"}, "notes_on_the_results": {"notes": ["The plasma frequency is 2.97 eV along a, 2.73 along b and 1.15 along c, with a root mean square of 2.42. On their own k-mesh, these sums have 0.27 states per eV and atom at the Fermi level.", "The resistivity times λ is 27.8 × 10⁻¹⁶ Ω m² along a, 38.6 along b and 223 along c, with a harmonic mean of 45.1."]}, "run_times": {"this_property": ["r²SCAN single point with band energies (7 atoms, 200 k-points, bands at 62 k-points): 24 s on 4 vCPUs (AMD EPYC).", "r²SCAN single point with band energies, 4 runs (7 atoms, 200 k-points): from 12 s (bands at 192 k-points) to 25 s (bands at 320 k-points) on 16 vCPUs (AMD EPYC), summing to 71 s.", "BoltzTraP2, band interpolation and Boltzmann transport, 3 runs (7 atoms, 3 bands): from 2 s (192 irreducible k-points) to 3 s (433 irreducible k-points) on 4 vCPUs (Intel Xeon), summing to 8 s.", "Together these used 21 vCPU-minutes."]}}